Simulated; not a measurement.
{"formula": "LaSc3Ni8", "space_group": "P3m1", "property": "optical response and colour of a metal", "method": {"name": "r²SCAN", "program": "dft", "known_error": "In our tests on 21 metals, its reflectance near 633 nm missed the measured one by 4 percentage points in the median, but by 19 to 28 in copper, TiN and AuAl₂, and in an earlier test by 38 in VN."}, "notes": ["The spectrum is that of independent particles, without local fields or spin–orbit coupling. The free electrons' damping isn't calculated, but taken as 0.1 eV. The transitions between bands are smeared by 0.1 eV, and their lifetimes, which would smooth peaks and dips, are left out.", "A reflectance is a flat surface's at normal incidence, and the colour is that of its mirror reflection in daylight. They and ε are means over polarisations. The film is free-standing and has that mean ε, and the sunlight is AM1.5G. The sphere is far smaller than the wavelength, and a value for a range is a mean over photon energy.", "r²SCAN misplaces the f levels of La, so the transitions from or to them are unreliable.", "The lowest plasmon is taken as the first energy at which ε₁ rises through zero with an ε₂ under 2, or under 5 if that zero is sharp. The strongest peak of energy loss can lie far higher. Over 8 eV ε₁ often grazes zero, so the plasmon can be many eV wide, and another zero could have counted. Its energy hasn't been tested against measurement."], "values": {"unscreened_plasma_energy_of_free_electrons_eV": 2.38, "least_unscreened_plasma_energy_over_polarisations_eV": 2.05, "polarisation_of_plasmon_and_onset": "along c", "lowest_plasmon_eV": 10.95, "interband_onset_eV": null, "reflectance_percent": {"450 nm": 58, "550 nm": 61, "633 nm": 61, "650 nm": 61}, "permittivity_at_633_nm": {"ε1": -4.0, "ε2": 25}, "interband_ε2": {"0.5 eV": 93, "0.75 eV": 64, "1 eV": 48, "1.25 eV": 41, "1.5 eV": 34, "2 eV": 25, "3 eV": 14, "5 eV": 7.6}, "plasmonic_quality_−ε1/ε2_at_633_nm": 0.16, "colour_CIELAB": {"L*": 82, "a*": -2, "b*": 2, "C*": 3}, "sunlight_absorbed_by_an_opaque_piece_percent": 37, "daylight_through_a_10_nm_film_percent": 18, "width_of_hyperbolic_range_eV": 0.0, "absorption_of_a_small_sphere_in_water_um2_per_um3": {"400 to 700 nm": 14, "700 to 1350 nm": 3.9}, "mean_interband_ε2_from_800_to_2500_nm": 52}, "structure": {"cell": {"a": 4.928, "c": 8.099}, "sites": [["La", "1a", 0, 0, 0], ["Sc", "1a", 0, 0, 0.381], ["Sc", "1b", "1/3", "2/3", 0.4896], ["Sc", "1b", "1/3", "2/3", 0.8498], ["Ni", "1c", "2/3", "1/3", 0.4294], ["Ni", "1c", "2/3", "1/3", 0.9281], ["Ni", "3d", 0.499, 0.501, 0.1917], ["Ni", "3d", 0.8319, 0.1681, 0.6727]], "relaxed_in": "r²SCAN", "starting_structure": "a calculated one from the Alexandria database"}, "ground_state": {"method": "r²SCAN", "program": "dft", "energy_above_hull_meV_per_atom": 59, "magnetic_order": "none"}, "notes_on_the_results": {"notes": ["The free electrons' plasma energy is 2.38 eV (2.0 across c and 2.9 along c). The plasmon is given for light polarised along c, where the crystal conducts best. With the transitions between bands, the lowest plasmon lies at 10.95 eV, where that polarisation's ε₁ rises through zero and ε₂, with the free electrons' part, is 1.5.", "For light polarised along c, the ε₂ of the transitions between bands is already over 1 at 0.3 eV, the lowest energy that is looked at, so no onset is given. A clear window, in which it stays under 1 just above the plasmon, is looked for only where the plasmon lies under 5 eV.", "At 633 nm, depending on the polarisation, it reflects 60% across c and 62% along c, a contrast of 2 points.", "The absorption of a small sphere of it in water has no strong, clear peak between 0.5 and 5 eV, but rises to 69 μm² per μm³ by 5 eV. The sphere's plasmon needs ε₁ near −3.5 and a small ε₂.", "From 0.3 eV, the lowest energy that is looked at, to 1.28 eV, ε₁ is negative for one polarisation and positive for another. But to count as hyperbolic it has to be larger in size than ε₂ in both, and no such range is 0.05 eV wide. Within that stretch it comes nearest at 0.30 eV, where ε is 36 + 146i across c and −36 + 172i along c."]}, "run_times": {"this_property": ["r²SCAN single point with independent-particle optics (12 atoms, 450 k-points, 216 bands, k·p interpolation between the k-points): 2.0 min on 4 vCPUs (AMD EPYC)."]}}